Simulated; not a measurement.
{"formula": "BaLa2O4", "space_group": "Cmcm", "property": "elastic stiffness", "method": {"name": "r²SCAN, from the stresses under strains of about 1% with the atoms relaxed, at 0 K", "program": "dft", "known_error": "In our tests of r²SCAN on semiconductors and insulators without moments, the bulk modulus was typically 6% from the measured one (167 crystals), and the shear modulus 4%, mostly too high (57)."}, "notes": ["The constants are the independent ones, in Voigt's notation, with x along a and y in the plane of a and b.", "The first three moduli are a polycrystal's, as Hill's means of Reuss's and Voigt's bounds, and they give the sound speeds and the Debye temperature. The hydrostatic bulk modulus is a single crystal's, in the limit of zero pressure. The minimum conductivity is Cahill's estimate of what vibrations alone would carry in the same solid fully disordered, at high temperature, and isn't the crystal's.", "An elastically stable crystal can still have unstable vibrations.", "The remaining notes are on the crystal's structure and ground state.", "The gap in r²SCAN is typically 20 to 30% too narrow, by our tests."], "caution": "The crystal's structure or ground state is in some doubt; see the notes after the results.", "values": {"bulk_modulus_GPa": 98.7, "shear_modulus_GPa": 35.3, "young_modulus_GPa": 94.7, "poisson_ratio": 0.34, "elastically_stable": true, "elastic_constants_GPa": {"C11": 189, "C12": 62.6, "C13": 52.4, "C22": 167, "C23": 82.2, "C33": 142, "C44": 51.0, "C55": 15.3, "C66": 31.0}, "density_g_per_cm3": 6.18, "hydrostatic_bulk_modulus_GPa": 98.2, "bulk_modulus_bounds_GPa": [98.2, 99.2], "shear_modulus_bounds_GPa": [31.1, 39.5], "universal_anisotropy_index": 1.4, "bulk_over_shear_modulus": 2.8, "young_moduli_along_x_y_z_GPa": [161, 114, 98.9], "linear_compressibilities_along_x_y_z_per_TPa": [3.22, 2.65, 4.32], "longitudinal_sound_speed_km_per_s": 4.86, "transverse_sound_speed_km_per_s": 2.39, "mean_sound_speed_km_per_s": 2.68, "debye_temperature_K": 303, "minimum_lattice_thermal_conductivity_W_per_m_K": 0.77}, "structure": {"cell": {"a": 3.632, "b": 12.032, "c": 11.789}, "sites": [["Ba", "4c", 0, 0.1131, 0.25], ["La", "8f", 0, 0.3674, 0.0729], ["O", "4a", 0, 0, 0], ["O", "4c", 0, 0.4585, 0.25], ["O", "8f", 0, 0.2628, 0.6053]], "relaxed_in": "r²SCAN", "starting_structure": "a calculated one from the Alexandria database"}, "ground_state": {"method": "r²SCAN", "program": "dft", "energy_above_hull_meV_per_atom": 40, "magnetic_order": "none"}, "notes_on_the_results": {"notes": ["The remaining notes are on the crystal's structure and ground state.", "The crystal lies 40 meV per atom above another structure of this formula, one from the Materials Project in space group Pnma."]}, "run_times": {"this_property": ["r²SCAN relaxation in a fixed cell for the elastic constants, 7 runs (14 atoms, 80 k-points): from 12 s (3 steps) to 21 s (5 steps) on 16 vCPUs (AMD EPYC), summing to 1.9 min."]}}